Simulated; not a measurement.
{"material": "amorphous Sn₆₁Zn₃₉ oxide", "nominal_atomic_percent": {"O": 61.69, "Sn": 23.37, "Zn": 14.94}, "how_its_cells_were_made": "The learned potential PET-MAD-S 1.6 cooled 6 melts of about 100 atoms (starting temperature 3200 to 3500 K) at 70 to 77 K/ps, with its pressure corrected to DFT's, to 45% of their starting temperature, and then to 300 K in a few ps. VASP, in r²SCAN+rVV10 without spin, then relaxed each glass's atoms and volume at 0 K. Springs kept the hot anions from pairing. So fast a quench leaves more disorder than a real glass has, and the composition may really crystallise or unmix.", "cell": "Number 2 of 6. One cell's values scatter about the glass's.", "atoms_in_the_cell": {"O": 63, "Sn": 24, "Zn": 15}, "structure": {"method": "A learned potential's quench, last relaxed in r²SCAN+rVV10 by our DFT code.", "cubic_cell_side_angstrom": 10.742, "positions_angstrom": {"O": [[4.06, 8.54, 8.66], [5.47, 10.42, 3.66], [0.69, 8.2, 3.25], [7.41, 2.91, 5.75], [8.18, 10.29, 5.25], [9.45, 9.3, 7.42], [0.14, 2.98, 8.53], [2.99, 0.13, 5.23], [7.68, 3.84, 9.29], [2.72, 2.53, 9.69], [5.95, 8.45, 1.5], [1.42, 8.05, 8.47], [2.61, 3.68, 1.51], [1.19, 0.39, 10.07], [7.48, 7.06, 7.53], [8.85, 1.71, 0.03], [6.94, 5.93, 5.31], [5.63, 2.35, 3.85], [6.79, 5.99, 1.82], [5.77, 1.25, 9.11], [8.71, 4.58, 0.89], [0.04, 10.61, 4.62], [2.28, 6.01, 3.25], [2.66, 2.7, 6.86], [9.79, 4.88, 6.26], [0.09, 3.08, 3.5], [8.82, 9.6, 10.31], [8.19, 1.14, 7.98], [5.46, 1.07, 6.31], [6.82, 0.08, 1.04], [10.16, 2.13, 6.0], [1.73, 5.45, 6.22], [6.55, 9.54, 9.02], [10.2, 7.64, 5.52], [1.2, 5.96, 0.84], [8.09, 4.4, 3.6], [3.01, 2.24, 3.58], [5.3, 3.9, 8.16], [9.15, 7.31, 0.9], [0.33, 3.22, 0.68], [4.64, 4.25, 0.18], [1.13, 8.63, 0.33], [3.23, 9.25, 2.75], [4.86, 7.48, 4.24], [1.01, 0.66, 1.98], [3.95, 9.6, 0.12], [3.18, 0.16, 8.28], [10.16, 5.49, 9.22], [2.33, 8.17, 5.65], [0.69, 0.16, 7.32], [6.37, 3.0, 1.33], [3.74, 6.88, 1.0], [10.43, 5.68, 3.39], [4.53, 6.31, 7.12], [6.25, 6.4, 9.98], [8.22, 7.88, 3.29], [4.91, 4.82, 3.13], [4.5, 3.89, 5.55], [5.21, 9.14, 6.28], [2.34, 5.09, 8.7], [3.96, 1.34, 1.21], [9.37, 10.06, 2.22], [8.37, 1.69, 3.53]], "Sn": [[4.48, 3.07, 2.18], [1.93, 1.87, 0.67], [9.68, 9.06, 4.03], [0.49, 4.81, 7.7], [7.56, 0.45, 9.79], [9.54, 0.4, 6.64], [5.07, 10.34, 7.9], [9.33, 3.44, 4.86], [9.57, 3.56, 10.1], [3.86, 1.97, 5.32], [8.69, 6.0, 2.42], [3.62, 4.55, 7.21], [6.27, 4.25, 4.59], [6.69, 4.69, 0.2], [2.41, 9.45, 9.59], [7.95, 8.91, 1.34], [0.94, 4.48, 2.3], [1.12, 6.75, 4.72], [3.94, 9.2, 4.71], [5.09, 6.73, 2.47], [1.67, 1.57, 8.24], [2.04, 7.65, 1.86], [6.83, 0.92, 4.69], [4.87, 10.29, 1.71]], "Zn": [[6.9, 2.69, 7.72], [1.87, 0.4, 3.7], [2.89, 5.11, 10.63], [4.66, 2.69, 9.7], [0.56, 8.9, 6.99], [5.92, 7.35, 6.07], [5.14, 7.96, 10.21], [10.59, 10.22, 0.59], [6.25, 5.71, 8.2], [3.02, 7.46, 7.41], [7.83, 1.88, 1.71], [8.67, 6.47, 6.16], [8.16, 8.5, 8.53], [10.22, 1.19, 3.16], [10.66, 6.96, 10.4]]}}, "density": {"method": "The volume that VASP's r²SCAN+rVV10 gave after the learned potential's quench.", "known_error": "It was 4% from the measured density (root mean square) in 45 oxide glasses and dense films.", "g_per_cm3": 6.48}, "thermal_conductivity": {"method": "Calculated by the harmonic theory of Allen and Feldman, in r²SCAN+rVV10 without spin, by our plane-wave PAW DFT code. That relaxed the cell's atoms again at its volume, to 0.003 eV/Å, and found its force constants by perturbation theory, at 500 eV and Γ. They were interpolated to 4×4×4 wavevectors, with the long-ranged forces of the Born charges. A mode's diffusivity sums its couplings to the others by the heat flux, and we gave that sum's delta function a Gaussian's standard deviation of 1 meV, which is four spacings of the lower half of the modes. The modes have Bose–Einstein statistics, and the structure is frozen at every temperature. Anharmonicity, the long free paths of sound waves, any electrons' heat and a film's interfaces are left out.", "known_error": "It usually reads low, and it failed its check on films. For about 55 bulk oxide glasses at room temperature, it gave a median 0.8 of the measured value, and 0.65 to 1.1 for eight in ten. About a quarter of those were measured as diffusivities, which we multiplied by our own heat capacities. For 19 oxide and nitride films the median was 0.8 too, but that range was 0.5 to 1.6, and it predicted the changes between one laboratory's films no better than assuming none. In–Zn and In–Ga–Zn oxides read 0.45 to 0.75, and no oxide of Hf or Zr could be checked. Other temperatures are nearly unchecked, and the cold values can be much lower still, as Si₃N₄'s was at 100 K.", "at_300_k_w_per_m_k": 0.841, "along_x_y_and_z_at_300_k_w_per_m_k": [0.856, 0.836, 0.831], "by_temperature_w_per_m_k": {"100 K": 0.446, "150 K": 0.603, "200 K": 0.713, "250 K": 0.788, "300 K": 0.841, "400 K": 0.904, "500 K": 0.939, "600 K": 0.96}}, "dielectric_response": {"method": "Perturbation theory in r²SCAN+rVV10 by our DFT code, on a shifted 2×2×2 mesh, with the ions' part from the harmonic modes at Γ. One soft mode can dominate that part in a cell.", "known_error": "These weren't themselves checked against measurements. In 356 oxide cells both constants were a median 2% above those of a method in VASP, whose static constant erred by about 25% against measured oxides. That one was 1.6 to 1.8 times too high for five of nine films with much La or Zr, and only 0.4 to 0.6 of the four highest measured constants, those of Nb₂O₅, SrTa₂O₆, LaLuO₃ and a bismuth borate.", "electronic_dielectric_constant": 4.35, "static_dielectric_constant": 15.7, "mean_born_charges_e": {"O": -2.09, "Sn": 4.08, "Zn": 2.24}}, "run_times": ["r²SCAN+rVV10 relaxation, perturbation theory with a field and Allen–Feldman sums in our DFT code (102 atoms): 610 s on 16 vCPUs (AMD EPYC)."]}